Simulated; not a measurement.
{"formula": "AgTeO4", "space_group": "C2/c", "property": "refractive index and optical absorption", "method": {"name": "r²SCAN by independent particles, moved to HSE06's gap, without excitons, local fields, phonons or spin–orbit coupling", "program": "dft", "known_error": "We have no test on magnets, and in our tests on 54 other crystals with direct gaps over 1.2 eV, it missed the refractive index measured below the gap by 3% on average."}, "notes": ["The onsets share the error of HSE06's gap. We have no test on such magnets, and in our tests on 44 magnetic insulators of 3d metals HSE06 missed the measured gap by 0.7 eV on average.", "The remaining notes are on the crystal's structure and ground state.", "r²SCAN can choose the wrong magnetic order, or give one to a crystal that really has none."], "caution": "Some of these results are doubtful; see the notes after them.", "structure": {"cell": {"a": 6.702, "b": 11.4, "c": 4.952, "beta": 124.52}, "sites": [["Ag", "4e", 0, 0.1674, 0.25], ["Te", "4e", 0, 0.5796, 0.25], ["O", "8f", 0.18, 0.3049, 0.7088], ["O", "8f", 0.2029, 0.4555, 0.2202]], "relaxed_in": "r²SCAN", "starting_structure": "a calculated one from the Alexandria database"}, "values": {"refractive_index_at_long_wavelengths": 2.54, "electronic_permittivity": 6.67, "refractive_index_at_589_nm": 3.97, "refractive_index_at_589_nm_by_polarisation": {"perpendicular to the bc plane": 4.9, "along b": 2.35, "along c": 4.94}, "birefringence_at_long_wavelengths": 1.054, "birefringence_at_589_nm": 2.589, "abbe_number": null, "onset_of_direct_absorption_at_1_per_μm_eV": 1.86, "onset_above_band_gap_eV": 0.12, "onset_of_direct_absorption_at_10_per_μm_eV": 1.96, "direct_absorption_at_589_nm_per_μm": 57, "efficiency_of_an_ideal_solar_cell_0.5_μm_thick_by_direct_absorption_percent": 24.7}, "ground_state": {"method": "r²SCAN", "program": "dft", "energy_above_hull_meV_per_atom": 84, "magnetic_order": "antiferromagnetic"}, "notes_on_the_results": {"notes": ["Every transition is moved up by 1.32 eV, which makes the least direct gap 1.77 eV, as in HSE06. The band gap in HSE06 is 1.74 eV, and without phonons nothing is absorbed between the two.", "The transition across r²SCAN's least direct gap is forbidden or nearly so: its Kane energy 2|p|²/m is under 0.01 eV. No transition at that point up to 3.0 eV higher has a mean Kane energy of 1 eV.", "Some polarisation reaches 1 per μm at 1.82 eV, and at 1.95 eV all of them do, a spread of 0.13 eV. The first polarisation lies at 32° from a and the last nearly perpendicular to the ab plane, 82° apart.", "Up to 9 eV, the mean ε₂, smoothed by 0.1 eV, has peaks of 18 at 2.1 eV, 3.4 at 2.9 eV and 2.5 at 4.9 eV.", "Light of 589 nm lies above the direct gap, so the index there is the real part of a complex one, which we haven't tested and which can change fast with the wavelength. The mean index doesn't rise from 656 nm to 486, where it is 3.81 and 1.76, so it has no Abbe number.", "The mean indices, the absorption, its onsets and the efficiency are from n and k averaged over the three principal polarisations, whose permittivities are the eigenvalues of the complex tensor. The electronic permittivity is the mean of those eigenvalues in the static limit, and so needn't be the mean index squared. At 589 nm the three polarisations have indices of 2.35, 3.66 and 5.90, and coefficients 4πk/λ of 13, 38 and 122 per μm. The principal polarisations aren't all linear here, so their indices differ from those of linear ones, which give the birefringence. The onsets that are given for single polarisations are for linear ones, which needn't be these. Where the polarisations differ much, a real film or powder can be far from their mean, depending on its grains' size and orientation.", "Sunlight (AM1.5G) offers 21.3 mA/cm² above the band gap of 1.74 eV, of which a film 500 nm thick on a mirror, with no reflection at its front, absorbs 18.7. With only the radiative loss of a perfect absorber with that gap, a film's efficiency would be 24.7%. That is as uncertain as the absorption near the edge.", "The shift exceeds the gap that it corrects, so the strength of the absorption near the edge is uncertain. Where that absorption is strong, the index is uncertain too, even at long wavelengths. In a magnet one shift for all transitions is crude, and those within an ion's own shell, which colour many such crystals, are missing. If p, d or f levels of Te form a band edge, spin–orbit coupling mixes them, which can brighten a weak or forbidden transition, though not one that parity forbids, and can shrink the spread between polarisations.", "The remaining notes are on the crystal's structure and ground state.", "The crystal lies 84 meV per atom above another structure of this formula, one built by analogy with a form of AgNpO₄, in space group P2_1/c.", "Without a U, the gap in r²SCAN of a compound with moments on an open d shell can be several times too narrow."]}, "run_times": {"this_property": ["HSE06 single point with band energies (24 atoms, 24 k-points, bands at 8 k-points, spin-polarised): 1.9 min on 16 vCPUs (Intel Xeon).", "r²SCAN single point with independent-particle optics (24 atoms, 144 k-points, 187 bands, k·p interpolation between the k-points, spin-polarised): 2.5 min on 16 vCPUs (Intel Xeon).", "r²SCAN single point with independent-particle optics (24 atoms, 144 k-points, 1 k-point for the optics, 28 empty bands, spin-polarised): 2.0 min on 16 vCPUs (Intel Xeon).", "Together these used 1.7 vCPU-hours."]}}